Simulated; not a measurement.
{"formula": "Nb3AlC2", "space_group": "P6_3/mmc", "property": "Raman spectrum", "method": {"name": "harmonic modes at Γ, from force constants by perturbation theory in r²SCAN", "program": "The DFT code, with our own scripts for the modes and their symmetries", "known_error": "In our tests on 8 metals, half of 23 measured Raman lines were met within 2.1%, but three were 13 to 15% off."}, "notes": ["Only a few kinds of bond are examined in naming a mode's motion, so it may also stretch others.", "The lines' areas aren't calculated.", "The k-points can move a metal's low modes far: in our tests a denser mesh raised one by half in one metal, and made a large imaginary one real in another."], "caution": "Some of these results are doubtful; see the notes after them.", "structure": {"cell": {"a": 3.113, "c": 19.222}, "sites": [["Nb", "2a", 0, 0, 0], ["Nb", "4f", "1/3", "2/3", 0.1335], ["Al", "2b", 0, 0, 0.25], ["C", "4f", "1/3", "2/3", 0.5688]], "relaxed_in": "r²SCAN", "starting_structure": "a calculated one from the Materials Project"}, "values": {"lines_allowed_by_symmetry": 7, "strongest_line_cm-1": null, "strongest_line_percent_of_area": null, "strongest_line_efficiency_1e-9_per_cm_per_sr": null, "total_efficiency_1e-9_per_cm_per_sr": null, "lines": [{"frequency_cm-1": 102, "symmetry": "E2g", "kinetic_energy_and_motion": "Nb 78%, Al 20%"}, {"frequency_cm-1": 136, "symmetry": "E1g", "kinetic_energy_and_motion": "Nb 98%"}, {"frequency_cm-1": 185, "symmetry": "E2g", "kinetic_energy_and_motion": "Al 80%, Nb 20%"}, {"frequency_cm-1": 211, "symmetry": "A1g", "kinetic_energy_and_motion": "Nb 98%"}, {"frequency_cm-1": 587, "symmetry": "E2g", "kinetic_energy_and_motion": "C 98%; stretches Nb–C"}, {"frequency_cm-1": 588, "symmetry": "E1g", "kinetic_energy_and_motion": "C 98%; stretches Nb–C"}, {"frequency_cm-1": 633, "symmetry": "A1g", "kinetic_energy_and_motion": "C 98%; stretches Nb–C"}], "optical_modes_by_where_symmetry_allows_them": {"Raman": "2A1g + 2E1g + 3E2g", "infrared": "3A2u + 3E1u", "neither Raman nor infrared": "3B1g + 3B2u + 3E2u"}}, "ground_state": {"method": "r²SCAN", "program": "dft", "energy_above_hull_meV_per_atom": 0, "magnetic_order": "none"}, "notes_on_the_results": {"notes": ["In r²SCAN the crystal has no gap, so any laser would be in resonance.", "A separate calculation of its harmonic spectrum, by frozen waves, found no imaginary mode at its own wavevectors."]}, "run_times": {"this_property": ["r²SCAN DFPT Γ-point phonons with their ground state (12 atoms, 768 k-points): 8.2 min on 16 vCPUs (Intel Xeon)."]}}